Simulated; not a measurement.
{"fragment": "NH", "formula": "HN", "face": "ε-TaN(10-11)", "about": "Part of a network of reactions for the thermal atomic layer deposition of TaN on itself. The slab was cut from the crystal at rev-vdW-DF2's lattice (a = 5.210, c = 2.913 Å), and is 9.2 Å thick, with its lowest 58% of atoms held and N outermost. In rev-vdW-DF2 it had the lowest surface energy of 12 endings with the film's own formula, of 4 low-index faces that aren't polar, each in its smallest cell. In rev-vdW-DF2's tests of this slab with Cl, CO and an adatom, a finer k-mesh than the energies' moved an energy of adsorption by up to 0.02 eV (0.7%), a wider cell (where the site was the same) by 0.006 eV (0.3%), and more held layers by 0.03 eV (1.1%), where the percentages are of those energies' mean size. Vibrations are taken on a rigid slab, so by the reduced mass the stretch of a bond to one of its N, other than H's, can be a quarter or more too low. The film is taken to be this form of the crystal, though it may grow in another, or be amorphous.", "method": "Plane-wave PAW DFT. rev-vdW-DF2 made the structures and vibrations, from starts that learned potentials proposed, and r²SCAN+rVV10, optB88-vdW and RPBE are single points on those structures. optB88-vdW is close kin to rev-vdW-DF2, so their agreement shows little, and RPBE has no dispersion, so it binds large fragments too weakly. A star marks what is adsorbed. Each fragment is alone in its cell on a clean face, where a film that grows is crowded and rough. Energies are electronic, with no zero-point energy unless they say so. The slab is Ta48N48, with its lowest 56 atoms held, in a cell of 1.12 nm² by 25 Å, with a dipole correction. Its k-mesh is 2×2 shifted for structures and 3×3 shifted for energies, which are extrapolated from a Gaussian smearing of 0.2 eV. Each energy had a search for lower electronic states. rev-vdW-DF2's also tested for a magnet, and the other methods have spin only where it found one. Free molecules and solids were relaxed in rev-vdW-DF2 too, in cells and meshes of their own, and each method has one cutoff for them and the slab. Atoms count as bonded within 1.22 times the sum of their covalent radii plus 0.1 Å, and hollows of different stacking aren't told apart. Wavenumbers are with the slab held still, so by the reduced mass the stretch of a bond to one of its atoms is too low, by up to about half where that atom is much the lighter.", "search": "The learned potential PET-MAD relaxed 32 starts, which were made by docking it at random sites. It then tried 16 changes to the lowest. Another learned potential relaxed 48 more starts. DFT relaxed 2 of the proposed structures.", "known_errors": ["Against 9 binding energies of H, O and small molecules on Ru, Rh and Ir, derived from measurements, the mean absolute error was 0.33 eV (29% of the mean size) in rev-vdW-DF2, 0.49 (43%) in r²SCAN+rVV10, 0.33 (29%) in optB88-vdW and 0.29 (25%) in RPBE. In rev-vdW-DF2, all of them were too strong. RPBE's error is mostly that of NH₃ and two alkanes, which it binds too weakly or not at all. In rev-vdW-DF2, 7 differences between them of over 0.2 eV (0.61 on average) were 25% off, and 100% had the right sign. So rev-vdW-DF2 missed our pass mark (0.2 eV and 25%, with differences under 50% off and 85% right in sign). Trends between faces are barely tested. No measured case had a halogen, a precursor or a large ligand, or was on Mo or a compound.", "A random 75 early fragments were searched again, about three times as hard and from another seed. In rev-vdW-DF2 that found a state over 0.1 eV lower (3% of a mean formation energy) in 6 of them, by at most 0.8 eV. The larger ones among them had had about 50 to 65 starts on PET-MAD, where later ones have 112."], "formation_energy_eV": {"reaction": "NH3(g) → NH* + H2(g)", "rev-vdW-DF2": -1.63, "r²SCAN+rVV10": -1.71, "optB88-vdW": -1.73, "RPBE": -1.2, "range": "0.53 eV, 34% of their mean size (0.10 eV without RPBE)", "signs": "agree"}, "in_rev-vdW-DF2": {"bonded": "N to 3 Ta", "bonds_to_the_slab_Å": {"N1–Ta(s)": [2.1, 2.31, 2.34]}, "own_bonds_Å": {"N1–H2": 1.03}, "bader_charge_e": -1.07, "bader_charges_e": {"N1": -1.42, "H2": 0.35}, "work_function_eV": {"clean": 4.28, "with_it": 4.1}, "d_band_centre_of_the_bonded_atoms_when_clean_eV": 0.94, "largest_move_of_a_slab_atom_Å": 0.15, "wavenumbers_cm-1": "179 291 560 749 810 3360", "poses_and_their_eV_above_it_on_the_structures_mesh": [["N to 3 Ta", 0.0], ["N to 1 N and 2 Ta", 2.93]], "structure_Å": "N1 0.00 0.00 0.42; H2 0.20 -0.25 1.40; Ta(s) 1.46 -0.74 -1.21; Ta(s) -1.89 -0.68 -0.77; Ta(s) 0.17 1.87 -0.52"}, "run_times": ["a search for a fragment's poses with the learned potential PET-MAD (98 atoms): 113 s on 16 vCPUs (Intel Xeon).", "relaxations with a learned potential, and not DFT (98 atoms): 8 s on one shared H100.", "rev-vdW-DF2 relaxation of a slab, 3 runs (96 to 98 atoms): 72 to 268 s each on 16 vCPUs (AMD EPYC, Intel Xeon).", "rev-vdW-DF2 single point on a slab, with a search for lower electronic states, 3 runs (96 to 98 atoms): 51 to 1,028 s each on 16 vCPUs (AMD EPYC, Intel Xeon).", "r²SCAN+rVV10 single point on a slab, with a search for lower electronic states, 2 runs (96 to 98 atoms): 322 to 514 s each on 16 vCPUs (AMD EPYC, Intel Xeon).", "optB88-vdW single point on a slab, with a search for lower electronic states, 2 runs (96 to 98 atoms): 78 to 105 s each on 16 vCPUs (AMD EPYC).", "RPBE single point on a slab, with a search for lower electronic states, 2 runs (96 to 98 atoms): 94 to 153 s each on 16 vCPUs (Intel Xeon).", "rev-vdW-DF2 force constants of an adsorbate by finite differences in the DFT code (98 atoms): 321 s on 16 vCPUs (AMD EPYC)."]}